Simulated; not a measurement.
{"formula": "C2H8AgN2O4Re", "space_group": "P-1", "property": "electric field gradients and quadrupole couplings", "method": {"name": "r²SCAN+rVV10", "program": "dft", "known_error": "In our tests on 74 crystals, 83 quadrupole couplings of various elements lay typically 10% from the measured ones, and within 25% four times in five, though small ones can be far off."}, "notes": ["The gradients are for atoms at rest. Vzz is the tensor's principal value of largest size. A coupling is the size of eQVzz/h, for the isotope's tabulated quadrupole moment Q (Stone, IAEA, INDC(NDS)-0833, 2021). A site's number counts its element's sites in the structure's order. The gradients are calculated with harder PAW data than usual, which can change the gradients at elements other than Re by about a tenth.", "Spin–orbit coupling is left out, which can move the gradients at and beside Re. In our tests it moved some heavy elements' by next to nothing, and Bi's in Bi₂Se₃ by over half.", "Our tests had no ²H, and no ¹⁴N in a molecule. Where water or a CH₃, NH₃ or NH₄ group turns, a measured coupling is an average, and can be far smaller.", "The remaining notes are on the crystal's structure and ground state.", "r²SCAN+rVV10 puts Cu's and Ag's filled d levels too high, so such a compound's gap is typically 0.6 to 1.1 eV too narrow, and can close."], "structure": {"cell": {"a": 7.34, "b": 8.043, "c": 8.049, "alpha": 117.93, "beta": 115.11, "gamma": 92.67}, "sites": [["Ag", "2i", 0.1507, 0.1018, 0.246], ["Re", "2i", 0.2422, 0.6552, 0.9974], ["C", "2i", 0.0958, 0.9758, 0.5595], ["C", "2i", 0.4747, 0.5584, 0.5889], ["O", "2i", 0.0245, 0.3664, 0.1161], ["O", "2i", 0.2695, 0.4227, 0.8795], ["O", "2i", 0.3565, 0.7664, 0.2757], ["O", "2i", 0.3636, 0.8024, 0.9464], ["N", "2i", 0.1235, 0.0242, 0.7714], ["N", "2i", 0.4618, 0.2297, 0.3292], ["H", "2i", 0.0741, 0.818, 0.4612], ["H", "2i", 0.1711, 0.1744, 0.8718], ["H", "2i", 0.2372, 0.0592, 0.5838], ["H", "2i", 0.2412, 0.9756, 0.8411], ["H", "2i", 0.3045, 0.5038, 0.5236], ["H", "2i", 0.441, 0.4608, 0.2756], ["H", "2i", 0.4475, 0.7908, 0.5485], ["H", "2i", 0.4912, 0.1542, 0.2057]], "relaxed_in": "r²SCAN+rVV10", "starting_structure": "a measured one from the Crystallography Open Database"}, "values": {"sites": {"Ag": {"Vzz_1e21_V_per_m2": -27.8, "asymmetry": 0.22}, "Re": {"Vzz_1e21_V_per_m2": -3.65, "asymmetry": 0.5, "Vzz_axis": "at 31° to its shortest bond (to O)", "isotope": "187Re", "quadrupole_coupling_size_MHz": 171, "highest_NQR_line_MHz": 49.1}, "C1": {"Vzz_1e21_V_per_m2": 2.82, "asymmetry": 0.37}, "C2": {"Vzz_1e21_V_per_m2": 2.82, "asymmetry": 0.39}, "O1": {"Vzz_1e21_V_per_m2": 2.29, "asymmetry": 0.54, "isotope": "17O", "quadrupole_coupling_size_MHz": 1.42, "highest_NQR_line_MHz": 0.404}, "O2": {"Vzz_1e21_V_per_m2": 2.37, "asymmetry": 0.43, "isotope": "17O", "quadrupole_coupling_size_MHz": 1.47, "highest_NQR_line_MHz": 0.426}, "O3": {"Vzz_1e21_V_per_m2": 2.53, "asymmetry": 0.05, "isotope": "17O", "quadrupole_coupling_size_MHz": 1.57, "highest_NQR_line_MHz": 0.47}, "O4": {"Vzz_1e21_V_per_m2": 3.2, "asymmetry": 0.14, "isotope": "17O", "quadrupole_coupling_size_MHz": 1.98, "highest_NQR_line_MHz": 0.592}, "N1": {"Vzz_1e21_V_per_m2": -5.31, "asymmetry": 0.53, "isotope": "14N", "quadrupole_coupling_size_MHz": 2.62, "highest_NQR_line_MHz": 2.32}, "N2": {"Vzz_1e21_V_per_m2": -5.14, "asymmetry": 0.56, "isotope": "14N", "quadrupole_coupling_size_MHz": 2.54, "highest_NQR_line_MHz": 2.26}, "H1": {"Vzz_1e21_V_per_m2": 2.58, "asymmetry": 0.07, "isotope": "2H", "quadrupole_coupling_size_MHz": 0.178, "highest_NQR_line_MHz": 0.137}, "H2": {"Vzz_1e21_V_per_m2": 3.19, "asymmetry": 0.11, "isotope": "2H", "quadrupole_coupling_size_MHz": 0.22, "highest_NQR_line_MHz": 0.171}, "H3": {"Vzz_1e21_V_per_m2": 2.49, "asymmetry": 0.07, "isotope": "2H", "quadrupole_coupling_size_MHz": 0.172, "highest_NQR_line_MHz": 0.132}, "H4": {"Vzz_1e21_V_per_m2": 3.22, "asymmetry": 0.12, "isotope": "2H", "quadrupole_coupling_size_MHz": 0.222, "highest_NQR_line_MHz": 0.173}, "H5": {"Vzz_1e21_V_per_m2": 2.54, "asymmetry": 0.07, "isotope": "2H", "quadrupole_coupling_size_MHz": 0.176, "highest_NQR_line_MHz": 0.135}, "H6": {"Vzz_1e21_V_per_m2": 2.6, "asymmetry": 0.07, "isotope": "2H", "quadrupole_coupling_size_MHz": 0.18, "highest_NQR_line_MHz": 0.138}, "H7": {"Vzz_1e21_V_per_m2": 3.07, "asymmetry": 0.1, "isotope": "2H", "quadrupole_coupling_size_MHz": 0.212, "highest_NQR_line_MHz": 0.164}, "H8": {"Vzz_1e21_V_per_m2": 3.32, "asymmetry": 0.08, "isotope": "2H", "quadrupole_coupling_size_MHz": 0.229, "highest_NQR_line_MHz": 0.177}}}, "ground_state": {"method": "r²SCAN+rVV10", "program": "dft", "energy_above_hull_meV_per_atom": 121, "magnetic_order": "none"}, "notes_on_the_results": {"notes": ["By Löwdin's projections, Re's d orbitals hold 4.62 electrons, and dxy + dx²−y² − (dxz + dyz)/2 − dz² is −0.01, with z along the axis of Vzz. These counts move charge from anions to cations, so they compare only between sites with like neighbours, and to about 0.03 electron. A positive imbalance makes Vzz more positive, but uneven p orbitals, which aren't counted, often outweigh it."]}, "run_times": {"this_property": ["r²SCAN+rVV10 single point with electric field gradients (36 atoms, 120 k-points, 800 eV cutoff): 57 s on 16 vCPUs (AMD EPYC).", "r²SCAN+rVV10 single point (36 atoms, 120 k-points): 29 s on 16 vCPUs (AMD EPYC).", "Together these used 23 vCPU-minutes."]}}